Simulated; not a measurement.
{"formula": "Ti3C2Bi", "space_group": "P6_3/mmc", "property": "Bader charges", "method": {"name": "r²SCAN, with Bader's analysis of the density", "program": "our DFT code", "known_error": "In our tests on over 100 crystals, our DFT code's and VASP's mean charges of an element differed by 0.01 e in the median, and by about 0.3 e at most, in perchlorates, where our DFT code's match a calculation with all the electrons."}, "notes": ["Sites are numbered by element in the order of the structure's list, and are given only where an element's atoms differ by 0.05 e or more.", "A Bader charge is not an oxidation state: in a salt it's usually smaller, and in an alloy it also counts how the atoms share the space.", "Our own script averages the atoms' charges, and gives any maximum of the density on a bond between two like atoms of a non-metal or metalloid to those atoms.", "Electrons between the atoms, as in an electride, count as an atom's unless the density has a maximum there.", "The values leave out spin–orbit coupling."], "values": {"mean_charges_e": {"Ti": 1.59, "C": -2.01, "Bi": -0.75}, "charges_of_unlike_sites_e": {"Ti1": 1.71, "Ti2": 1.53}, "mean_basin_volumes_Å3": {"Ti": 9.4, "C": 13.9, "Bi": 27.6}}, "structure": {"cell": {"a": 3.213, "c": 18.698}, "sites": [["Ti", "2a", 0, 0, 0], ["Ti", "4f", "1/3", "2/3", 0.1207], ["C", "4f", "1/3", "2/3", 0.5683], ["Bi", "2b", 0, 0, 0.25]], "relaxed_in": "r²SCAN", "starting_structure": "a calculated one from the Open Quantum Materials Database"}, "ground_state": {"method": "r²SCAN", "program": "our DFT code", "energy_above_hull_meV_per_atom": 53, "magnetic_order": "none"}, "run_times": {"this_property": ["Our DFT code, r²SCAN single point with Bader charges (12 atoms, 675 k-points): 20 s on 4 vCPUs (AMD EPYC)."]}}